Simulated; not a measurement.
{"formula": "LaCu3Ru4O12", "space_group": "Im-3", "property": "surface energy and work function", "of": {"face": "(1 0 0)", "terminations": ["LaCu3O4, with 2 O at 1.29 Å beneath it as cut", "2 O, with 2 O at 0.14 Å and 4 Ru at 0.58 Å beneath it as cut"]}, "method": {"name": "r²SCAN on a slab", "program": "dft", "known_error": "In our r²SCAN tests on four faces of Fe and Ni, work functions were 0.25 to 1.0 eV too low, and Fe's mean surface energy matched measurement; other magnets' are untested."}, "notes": ["Those differ slightly, which adds to the error of any difference between the runs, and can by itself fail a check.", "The slab was started in the crystal's magnetic order, and no other was tried at the face.", "The surface stress is rough: in our test on one face of a metal, it went from 0.8 to 1.9 N/m with the mesh and the thickness.", "The moments are sizes, for each element's outermost atoms, however deep those lie. Each is within a sphere whose radius is about 0.4 of its atom's shortest bond, so a change in that bond at the face changes the value by that alone.", "The cut breaks 7.2 Cu–O (1.93 Å), 7.2 La–O (2.64 Å) and 7.2 Ru–O (2.00 Å) bonds per nm², for the two new faces together.", "The slab's two sides differ, so its energy and stress are their means, and any pair of numbers is in the order of the terminations.", "The slab is bare and stoichiometric. A learned potential (PET-OMat) chose its cut and starting positions, from which r²SCAN relaxed it, with its middle held. A reconstruction may have been missed, and no other thickness was tried.", "The remaining notes are on the crystal's structure and ground state.", "r²SCAN binds monovalent Cu in oxides too weakly against divalent Cu and the metal, by about 0.1 eV for each Cu atom in our test against measurement. So it makes Cu₂O unstable against CuO and Cu, though the real one is stable.", "Without a U, r²SCAN can turn an insulating oxide or halide with moments into a metal.", "r²SCAN can give a metal moments that are too large, or that the real one lacks, and can choose the wrong order."], "caution": "The crystal's structure or ground state is in some doubt; see the notes after the results.", "values": {"mean_surface_energy_J_per_m2": 1.44, "work_function_eV": [3.54, 4.82], "mean_tensile_surface_stress_averaged_over_directions_N_per_m": 0.5, "outer_atoms_move_out_from_slab_middle_A": [{"La": 0.04, "Cu": {"least": -0.57, "greatest": 0.01}, "O": -0.02}, {"O": -0.01}], "moment_within_spheres_of_topmost_atoms_μB": [{"Cu": {"least": 0.06, "greatest": 0.54}, "Ru": 0.83}, {"Cu": 0.39, "Ru": 0.74}], "their_moment_within_spheres_in_the_crystal_μB": [{"Cu": 0.42, "Ru": 0.83}, {"Cu": 0.42, "Ru": 0.83}]}, "structure": {"cell": {"a": 7.471}, "sites": [["La", "2a", 0, 0, 0], ["Cu", "6b", 0, 0.5, 0.5], ["Ru", "8c", 0.25, 0.25, 0.25], ["O", "24g", 0, 0.1727, 0.3084]], "relaxed_in": "r²SCAN", "starting_structure": "a calculated one from the Materials Project", "slab": {"atoms": 60, "thickness_A": 11.2, "surface_cell": {"a": 7.47, "b": 7.47, "gamma": 90.0}}}, "ground_state": {"method": "r²SCAN", "program": "dft", "energy_above_hull_meV_per_atom": 9, "magnetic_order": "ferrimagnetic"}, "notes_on_the_results": {"notes": ["Relaxing forms new Cu–O bonds of 1.99 Å in place of severed ones.", "The remaining notes are on the crystal's structure and ground state.", "The ground state leaves out spin–orbit coupling, which is strong on Ru, and can change or remove the moments, and with them the order and any gap."]}, "run_times": {"this_property": ["The learned potential PET-OMat, first guess at the structure, which DFT may not use (20 atoms): 11 s on 4 vCPUs (AMD EPYC).", "The learned potential PET-OMat, screening and relaxations of candidate slabs, 4 runs: from 2.0 min (at most 96 atoms, 1 face) to 3.5 min (at most 137 atoms, 5 faces) on 16 vCPUs (AMD EPYC), summing to 9.8 min.", "r²SCAN relaxation in a fixed cell, 2 runs (spin-polarised, cell with vacuum, 6 steps): 3.4 min (60 atoms, 25 k-points) and 4.0 min (40 atoms, 36 k-points) on 16 vCPUs.", "r²SCAN single point, 2 runs (spin-polarised): 98 s (20 atoms, 1,053 k-points) and 9.7 min (60 atoms, 64 k-points, cell with vacuum) on 16 vCPUs.", "r²SCAN single point, 2 runs (spin-polarised): 8 s (20 atoms, 1,152 k-points) and 9 s (40 atoms, 81 k-points, cell with vacuum) on one H100 GPU.", "r²SCAN relaxation in a fixed cell (40 atoms, 36 k-points, spin-polarised, cell with vacuum, 6 steps): 3.5 min on 16 vCPUs (AMD EPYC).", "r²SCAN single point, 3 runs (spin-polarised): from 4.2 min (20 atoms, 1,188 k-points) to 12 min (80 atoms, 54 k-points, cell with vacuum) on 16 vCPUs (AMD EPYC), summing to 22 min.", "r²SCAN relaxation in a fixed cell (80 atoms, 24 k-points, spin-polarised, cell with vacuum, 9 steps): 2.5 h on 16 vCPUs (Intel Xeon).", "Together these used 54 vCPU-hours and 17 s of an H100.", "These runs were for 4 cuts of its faces together."]}}